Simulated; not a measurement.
{"formula": "KCoIrCl6", "space_group": "C2", "property": "magnetic ground state among collinear orders", "method": {"name": "r²SCAN+U+rVV10 (U = 2.3 eV on Co)", "program": "dft", "known_error": "On oxides and halides with a U in our tests, it told rightly whether a magnet has a net moment or is an antiferromagnet in 158 of 184, missed measured ordered moments by 0.3 μB on average, and gave an order to 10 of 11 that really have none. Its competing phases and elements may have used any of our builds. Put on one zero, their energies agreed within 0.13 meV per atom in nine of ten, but about one magnetic run in fifty ended in another state."}, "notes": ["The moments are spins alone, and a site's is that within a sphere whose radius is about 0.4 of its atom's shortest bond.", "A label such as Cl3 counts that element's sites, in the structure's order.", "The values with spin–orbit coupling rest on a further run, with no atom moved and the spins started along c. All the others leave it out.", "The crystal's structure is within 0.1 Å of space group P312.", "In our tests on five chlorides and bromides, the gap in r²SCAN with a U was up to 1.5 eV too narrow.", "With spin–orbit coupling a gap in r²SCAN+U+rVV10 is usually too narrow, so it needn't be nearer the real one than the gap without.", "With a U, an order of the d orbitals can distort a crystal far more than it really does."], "caution": "Some of these results are doubtful; see the notes after them.", "values": {"magnetic_order": "ferromagnetic", "kind_of_order_is_decided_in_this_method": false, "net_moment_μB_per_formula_unit": 3.0, "magnetisation_T": 0.15, "site_moments_μB": {"Co": 2.67, "Cl3": 0.03, "Cl2": 0.03, "Cl1": 0.03}, "with_spin_orbit": {"sizes_of_spin_moments_μB": {"Co": 2.67}, "net_spin_moment_μB_per_formula_unit": 3.0}, "without_it_on_the_same_k_points": {"sizes_of_spin_moments_μB": {"Co": 2.67}, "net_spin_moment_μB_per_formula_unit": 3.0}, "list_of_orders": [{"order": "spins opposed in all of the Co–Co pairs at 6.17 Å, half at 6.21 Å and none at 6.90 Å", "energy_meV_per_magnetic_atom": -0.1}, {"order": "spins opposed in all of the Co–Co pairs at 6.17 Å, half at 6.21 Å and all at 6.90 Å", "energy_meV_per_magnetic_atom": -0.1}, {"order": "spins opposed in none of the Co–Co pairs at 6.17 Å, all at 6.21 Å and none at 6.90 Å", "energy_meV_per_magnetic_atom": -0.1}, {"order": "spins opposed in none of the Co–Co pairs at 6.17 Å, all at 6.21 Å and all at 6.90 Å", "energy_meV_per_magnetic_atom": -0.1}, {"order": "parallel spins", "energy_meV_per_magnetic_atom": 0}]}, "structure": {"cell": {"a": 6.174, "b": 10.765, "c": 6.897, "beta": 90.06}, "sites": [["K", "2a", 0, 0, 0], ["Co", "2b", 0, 0.6669, 0.5], ["Ir", "2b", 0, 0.3339, 0.5], ["Cl", "4c", 0.1347, 0.4945, 0.6967], ["Cl", "4c", 0.1709, 0.1839, 0.6958], ["Cl", "4c", 0.1879, 0.8228, 0.6944]], "relaxed_in": "r²SCAN+U+rVV10 (U = 2.3 eV on Co)", "starting_structure": "a calculated one from the Alexandria database"}, "ground_state": {"method": "r²SCAN+U+rVV10", "program": "dft", "energy_above_hull_meV_per_atom": 25}, "notes_on_the_results": {"notes": ["By their coarse meshes of k-points, the list's energies can be several meV off.", "The lowest orders that were compared lie within 1 meV per magnetic atom of each other, so in this method the crystal would order only below about 10 K, if at all, unless other pairs of spins couple more strongly.", "The crystal's relaxation began in space group P312 with 9 atoms in the primitive cell, and didn't keep that symmetry.", "The magnetic order is undecided, since the lowest states are too close to rank with confidence. One of them has opposed spins and no net moment, and the values are for another.", "No state is clearly lower than this one, of those found from seven collinear starts. The list's distances and energies, per Co, are from rougher runs with fewer k-points, on the structure relaxed from parallel spins. With the full k-points, and relaxed only where that promised a gain, the best other state lies 0.1 meV per Co lower. That is so slight that parallel spins are shown by convention. The list leaves out further states, from 0.0 up.", "The electrons with a U may settle in several states, and this is the lowest that a search found in this cell. The orbitals with a U have less symmetry than the starting structure, and the atoms were free to follow. A run that starts from free atoms' orbitals, with high parallel spins, ends instead in a metal. That lies 97 meV per atom above the lowest state that a search of the orbitals finds, with both on a starting guess that a learned potential had relaxed and DFT hadn't."]}}